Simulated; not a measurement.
{"formula": "LiCu2BP2O8(OH)2", "space_group": "C2/c", "property": "refractive index and optical absorption", "method": {"name": "r²SCAN by independent particles, moved to HSE06's gap, without excitons, local fields, phonons or spin–orbit coupling", "program": "dft", "known_error": "We have no test on magnets, and in our tests on 54 other crystals with direct gaps over 1.2 eV, it missed the refractive index measured below the gap by 3% on average."}, "notes": ["The onsets share the error of HSE06's gap. In our tests on nine magnetic oxides of copper, HSE06's gap was always wider than the measured one, by 1.4 eV on average.", "The remaining notes are on the crystal's structure and ground state.", "A real form can lie above another if it is made at high pressure or temperature. DFT can also misrank two forms, as r²SCAN puts rutile above anatase, and hcp Co above bcc.", "r²SCAN can choose the wrong magnetic order, or give one to a crystal that really has none."], "caution": "Some of these results are doubtful; see the notes after them.", "structure": {"cell": {"a": 15.19, "b": 4.764, "c": 9.623, "beta": 91.19}, "sites": [["Li", "4c", 0.25, 0.25, 0], ["Cu", "8f", 0.149, 0.2069, 0.7303], ["H", "8f", 0.0719, 0.1419, 0.0798], ["B", "4e", 0, 0.2217, 0.25], ["P", "8f", 0.1433, 0.3212, 0.4127], ["O", "8f", 0.0527, 0.4027, 0.3426], ["O", "8f", 0.0543, 0.0404, 0.1621], ["O", "8f", 0.1464, 0.4303, 0.5618], ["O", "8f", 0.156, 0.0021, 0.4066], ["O", "8f", 0.2136, 0.4866, 0.3321]], "relaxed_in": "r²SCAN", "starting_structure": "a measured one from the Crystallography Open Database"}, "values": {"refractive_index_at_long_wavelengths": 1.67, "electronic_permittivity": 2.78, "refractive_index_at_589_nm": 1.69, "refractive_index_at_589_nm_by_polarisation": {"at 3° from a": 1.64, "along b": 1.7, "nearly perpendicular to the ab plane": 1.72}, "birefringence_at_long_wavelengths": 0.07, "birefringence_at_589_nm": 0.076, "abbe_number": 41, "onset_of_direct_absorption_at_1_per_μm_eV": 4.28, "onset_above_band_gap_eV": 0.09, "onset_of_direct_absorption_at_10_per_μm_eV": 4.43, "direct_absorption_at_589_nm_per_μm": 0, "efficiency_of_an_ideal_solar_cell_0.5_μm_thick_by_direct_absorption_percent": 0.0}, "ground_state": {"method": "r²SCAN", "program": "dft", "energy_above_hull_meV_per_atom": 8, "magnetic_order": "ferromagnetic"}, "notes_on_the_results": {"notes": ["Every transition is moved up by 2.76 eV, which makes the least direct gap 4.26 eV, as in HSE06. The band gap in HSE06 is 4.20 eV, and without a phonon or the flip of a spin nothing is absorbed between the two.", "The transition across r²SCAN's least direct gap, at Γ, is forbidden or nearly so: its Kane energy 2|p|²/m is under 0.01 eV. No transition at that point up to 3.0 eV higher has a mean Kane energy of 1 eV.", "Some polarisation reaches 1 per μm at 4.26 eV, and at 4.37 eV all of them do, a spread of 0.11 eV. The first polarisation lies along b and the last along c, 90° apart.", "Up to 11 eV, the mean ε₂, smoothed by 0.1 eV, has peaks of 1.3 at 4.6 eV and 1.3 at 6.8 eV.", "The shift exceeds the gap that it corrects, so the strength of the absorption near the edge is uncertain. Where that absorption is strong, the index is uncertain too, even at long wavelengths. In a magnet one shift for all transitions is crude, and those within an ion's own shell, which colour many such crystals, are missing.", "The remaining notes are on the crystal's structure and ground state.", "The crystal lies 8 meV per atom above another structure of this formula, a measured one (COD 7021321) in space group P2_12_12_1.", "Without a U, the gap in r²SCAN of a compound with moments on an open d shell can be several times too narrow."]}, "run_times": {"this_property": ["HSE06 single point with band energies (36 atoms, 30 k-points, bands at 5 k-points, spin-polarised): 2.4 min on 16 vCPUs (Intel Xeon).", "r²SCAN single point with independent-particle optics (36 atoms, 128 k-points, 64-point k-mesh for the optics, 204 bands, k·p interpolation between the k-points, spin-polarised): 72 s on 16 vCPUs (AMD EPYC).", "r²SCAN single point with independent-particle optics (36 atoms, 128 k-points, 1 k-point for the optics, 47 empty bands, spin-polarised): 59 s on 16 vCPUs (AMD EPYC).", "Together these used 73 vCPU-minutes."]}}